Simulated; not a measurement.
{"formula": "C13H15O4P", "space_group": "P2_1", "property": "orbital make-up of the electronic states", "method": {"name": "r²SCAN+rVV10, with Löwdin's projections of the states", "program": "our DFT code", "known_error": "In our tests on 61 crystals, our DFT code and VASP agreed within 0.05 eV on a centre and 1 point on a share nine times in ten, but another choice of orbitals often changes a share by 10 to 60% of itself, and typically moves a centre by 0.1 eV, or by 0.3 for an early metal's d and 0.7 for a metal's p."}, "notes": ["Our DFT code projects the states on free atoms' orbitals, made orthogonal by Löwdin's method, and our own script averages over energy, so counts and shares are approximate.", "A shell's centre is the mean energy of the middle 80% of its filled states, over all its element's atoms, and its marks are the means around their 10% and 90% points. Its count includes its share of the bonds, so a formally empty shell has one too.", "Energies are from the valence-band top, and states are counted down to −12 eV. A shell may have gaps between its marks, so its centre is a mean and needn't be a level. Weight in a distant band can pull a mark far out, and the centre too.", "The shares of the highest filled and the lowest empty state are means over any states that are degenerate with them. Those within 0.3 eV can differ, since a flatter band nearby can outweigh that state.", "The rest of the states lies in shells that aren't named, such as most elements' outer s, or in no orbital, as between the atoms.", "The remaining notes are on the crystal's structure and ground state.", "In a crystal of molecules, the gap in r²SCAN+rVV10 was typically 35 to 45% narrower than by G₀W₀ in our tests."], "caution": "Some of these results are doubtful; see the notes after them.", "values": {"filled_shells": {"C 2p": {"electrons_per_atom": 2.9, "centre_eV": -4.94, "lower_mark_eV": -9.3, "upper_mark_eV": -1.3}, "H 1s": {"electrons_per_atom": 0.6, "centre_eV": -5.92, "lower_mark_eV": -10.3, "upper_mark_eV": -3.1}, "P 3p": {"electrons_per_atom": 1.3, "centre_eV": -6.79, "lower_mark_eV": -10.0, "upper_mark_eV": -3.4}, "O 2p": {"electrons_per_atom": 4.8, "centre_eV": -4.66, "lower_mark_eV": -9.1, "upper_mark_eV": -2.2}}, "shares_within_0.3_eV_of_the_valence_band_top_percent": {"C 2p": 87, "O 2p": 10, "H 1s": 1, "P 3p": 1, "the rest": 1}, "shares_within_0.3_eV_of_the_conduction_band_bottom_percent": {"C 2p": 93, "O 2p": 1, "H 1s": 1, "the rest": 4}, "shares_of_the_highest_filled_state_percent": {"C 2p": 83, "O 2p": 13, "H 1s": 1, "the rest": 1}, "shares_of_the_lowest_empty_state_percent": {"C 2p": 94, "O 2p": 1, "the rest": 4}}, "structure": {"cell": {"a": 7.974, "b": 6.075, "c": 12.285, "beta": 95.54}, "sites": [["C", "2a", 0.0295, 0, 0.1841], ["C", "2a", 0.0698, 0.2081, 0.3642], ["C", "2a", 0.0998, 0.0184, 0.3022], ["C", "2a", 0.132, 0.2255, 0.4721], ["C", "2a", 0.1534, 0.5799, 0.8383], ["C", "2a", 0.1942, 0.8493, 0.3519], ["C", "2a", 0.2306, 0.0557, 0.524], ["C", "2a", 0.2618, 0.8637, 0.4622], ["C", "2a", 0.2992, 0.0729, 0.6344], ["C", "2a", 0.3614, 0.6937, 0.514], ["C", "2a", 0.3968, 0.9046, 0.6806], ["C", "2a", 0.4275, 0.7131, 0.6205], ["C", "2a", 0.4585, 0.1024, 0.849], ["H", "2a", -0.0051, 0.3416, 0.3266], ["H", "2a", 0.036, 0.8277, 0.1589], ["H", "2a", 0.0454, 0.4766, 0.0771], ["H", "2a", 0.1059, 0.3714, 0.5185], ["H", "2a", 0.1633, 0.758, 0.8302], ["H", "2a", 0.2049, 0.5352, 0.9208], ["H", "2a", 0.2314, 0.5054, 0.7801], ["H", "2a", 0.2172, 0.7008, 0.306], ["H", "2a", 0.2742, 0.2204, 0.6796], ["H", "2a", 0.3277, 0.1303, 0.8644], ["H", "2a", 0.4138, 0.2041, 0.1613], ["H", "2a", 0.3862, 0.547, 0.468], ["H", "2a", 0.4657, 0.5726, 0.074], ["H", "2a", 0.5071, 0.5849, 0.6592], ["H", "2a", 0.5097, 0.2427, 0.8078], ["P", "2a", 0.1558, 0.1466, 0.0928], ["O", "2a", 0.1018, 0.0892, 0.9763], ["O", "2a", 0.1472, 0.398, 0.1186], ["O", "2a", 0.3458, 0.0847, 0.1235], ["O", "2a", 0.472, 0.9067, 0.7853]], "relaxed_in": "r²SCAN+rVV10", "starting_structure": "a measured one from the Crystallography Open Database"}, "ground_state": {"method": "r²SCAN+rVV10", "program": "our DFT code", "energy_above_hull_meV_per_atom": 132, "magnetic_order": "none"}, "notes_on_the_results": {"notes": ["What a shell has below the lowest energy that is counted, as in the 2s bands of N, O and F, is left out, so its count can be short. That limit may run through a band here, so the marks and centres of H 1s may depend on it.", "The remaining notes are on the crystal's structure and ground state.", "Its volume ends 5% smaller than in the measured structure from which it began. The calculation leaves out thermal and zero-point expansion."]}, "run_times": {"this_property": ["Our DFT code, r²SCAN+rVV10 single point with density of states (66 atoms, 48 k-points, 315-point k-mesh for the density of states): 4.6 min on 16 vCPUs (Intel Xeon)."]}}